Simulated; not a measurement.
{"formula": "HfSi2O6", "space_group": "C2/c", "property": "Seebeck coefficient against doping and temperature", "of": {"carriers": "electrons"}, "method": {"name": "Boltzmann equation at a constant relaxation time, on HSE06's bands with spin–orbit coupling, as our own script fitted them to its levels and r²SCAN's", "program": "The DFT code and BoltzTraP2 26.3.1", "known_error": "In our only tests with gaps over 1 eV in r²SCAN, on three oxides and TiCoSb, whose gaps reach 2.2 eV, it fell short of all 14 measured coefficients, typically by a third."}, "notes": ["BoltzTraP2 interpolated the bands from 244 k-points that symmetry leaves distinct, and misses further points near the edges by about 1 meV.", "Each mass is that of one parabolic band with as many electrons and the same conductivity or Seebeck coefficient.", "The values without an axis are for grains of all orientations side by side. In so low a symmetry the axes are the conductivity's principal ones, which are found anew at each doping and temperature.", "While one sign of carrier conducts, the coefficient depends on how the relaxation time changes with energy, and not on its length. The second set of values has scattering in proportion to the density of states, which in doped crystals missed measurements by more, nearly always falling short, and sometimes had the wrong sign.", "Doping only moves the Fermi level in the static crystal's bands, which is crude at 10²¹ per cm³. Phonon drag and polarons are left out, and whether the crystal can be so doped or so heated isn't calculated.", "The remaining notes are on the crystal's structure and ground state.", "The gap in r²SCAN is typically 20 to 30% too narrow, by our tests."], "caution": "Some of these results are doubtful; see the notes after them.", "structure": {"cell": {"a": 9.849, "b": 9.137, "c": 5.371, "beta": 109.33}, "sites": [["Hf", "4e", 0, 0.115, 0.25], ["Si", "8f", 0.2007, 0.4198, 0.2427], ["O", "8f", 0.1218, 0.0649, 0.6413], ["O", "8f", 0.1443, 0.2534, 0.212], ["O", "8f", 0.1441, 0.4996, 0.9589]], "relaxed_in": "r²SCAN", "starting_structure": "a calculated one from the Alexandria database"}, "values": {"net_doping_per_cm3": [1e+18, 1e+19, 1e+20, 1e+21], "seebeck_coefficient_microvolt_per_K": {"300 K": [-751, -553, -355, -160], "600 K": [-806, -608, -409, -211], "900 K": [-830, -632, -434, -234]}, "seebeck_coefficient_with_scattering_by_density_of_states_microvolt_per_K": {"300 K": [-718, -520, -322, -136], "600 K": [-800, -601, -403, -210], "900 K": [-834, -636, -437, -240]}, "seebeck_coefficient_by_axis_microvolt_per_K": {"best conducting": {"300 K": [-749, -550, -352, -157], "600 K": [-805, -607, -408, -210], "900 K": [-830, -632, -433, -233]}, "second": {"300 K": [-746, -548, -350, -156], "600 K": [-802, -603, -405, -206], "900 K": [-825, -627, -428, -228]}, "third": {"300 K": [-769, -571, -373, -176], "600 K": [-816, -618, -420, -220], "900 K": [-840, -641, -443, -243]}}, "conductivity_over_relaxation_time_1e18_per_ohm_m_s": {"300 K": [0.0051, 0.051, 0.51, 4.5], "600 K": [0.0034, 0.034, 0.34, 3.1], "900 K": [0.0026, 0.026, 0.26, 2.4]}, "conductivity_over_relaxation_time_by_axis_1e18_per_ohm_m_s": {"best conducting": {"300 K": [0.011, 0.11, 1.0, 9.2], "600 K": [0.0069, 0.069, 0.69, 6.4], "900 K": [0.0053, 0.053, 0.52, 4.9]}, "second": {"300 K": [0.0029, 0.029, 0.28, 2.4], "600 K": [0.0018, 0.018, 0.18, 1.7], "900 K": [0.0014, 0.014, 0.14, 1.3]}, "third": {"300 K": [0.002, 0.02, 0.19, 1.8], "600 K": [0.0015, 0.015, 0.14, 1.4], "900 K": [0.0012, 0.012, 0.12, 1.1]}}, "fermi_level_above_the_conduction_band_bottom_eV": {"300 K": [-0.18, -0.12, -0.06, 0.01], "600 K": [-0.4, -0.28, -0.16, -0.04], "900 K": [-0.64, -0.46, -0.28, -0.09]}, "conductivity_mass_in_electron_masses": {"300 K": [5.5, 5.5, 5.5, 6.3], "600 K": [8.3, 8.3, 8.3, 9.0], "900 K": [11, 11, 11, 12]}, "seebeck_mass_in_electron_masses": {"300 K": [7.4, 7.3, 7.3, 6.7], "600 K": [5.6, 5.6, 5.6, 5.3], "900 K": [4.5, 4.5, 4.5, 4.3]}, "highest_power_factor_over_relaxation_time_1e10_W_per_m_K2_s": {"300 K": 12, "600 K": 14, "900 K": 13}, "doping_at_that_power_factor_per_cm3": {"300 K": 7e+20, "600 K": 1e+21, "900 K": 1e+21}, "seebeck_coefficient_at_that_power_factor_microvolt_per_K": {"300 K": -188, "600 K": -211, "900 K": -234}, "gap_of_these_bands_eV": 7.43}, "ground_state": {"method": "r²SCAN", "program": "dft", "energy_above_hull_meV_per_atom": 50, "magnetic_order": "none"}, "notes_on_the_results": {"notes": ["The electrons are so heavy that they may hop rather than move in bands, which the calculation assumes.", "The bands are r²SCAN's, corrected by a fit to HSE06's own levels at 38 k-points. Near the edges the fit misses a point that is left out of it by about 3 meV, on average.", "The bands have a gap of 7.43 eV, against a gap of 6.19 eV in r²SCAN with spin–orbit coupling.", "Within 0.3 eV of their bottom, the conduction bands have minima at a point near k = (0.35, 0.18, −0.35) (2 valleys), at the zone-boundary point k = (1, 0, −0.5) (one valley, 0.09 eV higher), at the zone-boundary point k = (1, 0, 0) (one valley, 0.21 eV higher) and at the zone-boundary point k = (0.5, 0.5, 0) (2 valleys, 0.21 eV higher). Here k is in the reciprocal axes of the conventional cell. Valleys with a barrier of under 15 meV between them count as one.", "The highest power factor is sought among the dopings of 10¹⁷ to 10²¹ per cm³ that give the coefficient the carriers' own sign, and leave the Fermi level within 0.5 eV of the gap. At 600 and 900 K it is still rising at one of those limits."]}, "run_times": {"this_property": ["r²SCAN+SOC single point with band energies, 5 runs (18 atoms, 45 k-points): from 14 s (bands at 8 k-points) to 43 s (bands at 102 k-points) on 16 vCPUs (AMD EPYC), summing to 2.5 min.", "Gaussian-process model of a hybrid's correction to the bands, 3 runs: 2 to 4 s each on 4 vCPUs (Intel Xeon), summing to 8 s.", "HSE06+SOC single point with band energies, 2 runs (18 atoms, 18 k-points, light settings): 82 s (bands at 12 k-points) and 2.0 min (bands at 18 k-points) on 16 vCPUs (AMD EPYC).", "BoltzTraP2, band interpolation and Boltzmann transport (18 atoms, 17 bands, 244 irreducible k-points): 7 s on 4 vCPUs (Intel Xeon).", "BoltzTraP2, band interpolation and search for valleys (18 atoms, 17 bands, 244 irreducible k-points): 2 s on 4 vCPUs (Intel Xeon).", "Together these used 94 vCPU-minutes."]}}